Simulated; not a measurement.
{"formula": "Ti2PdPt", "space_group": "P4/mmm", "property": "magnetic ordering temperature, exchange couplings and magnons", "method": {"name": "r²SCAN linear response, with a classical Monte Carlo", "program": "The DFT code and UppASD 6.0.2"}, "notes": ["The spins are turned slightly, with all the electrons free to relax, and the energy is mapped on E = −Σ J e·e over pairs of unit vectors, so a positive J favours parallel spins.", "The Curie–Weiss temperature is much rougher than an ordering temperature, and can have the wrong sign where couplings compete.", "A coupling's neighbours are the number of such pairs that an atom of its first site has, on average.", "The values leave out spin–orbit coupling.", "The remaining notes are on the crystal's structure and ground state.", "r²SCAN can give a metal moments that are too large, or that the real one lacks, and can choose the wrong order."], "caution": "Some of these results are doubtful; see the notes after them.", "values": {"neel_temperature_K": 132, "mean_field_temperature_K": 306, "curie_weiss_temperature_K": 234, "model_keeps_the_order": true, "magnon_bandwidth_meV": 581, "fastest_magnon_speed_km_per_s": 9.1, "mean_spins_with_what_they_induce_μB": {"Ti": 0.75}, "chief_couplings": [{"pair": "Ti–Ti", "distance_Å": 2.83, "neighbours": 4, "spins": "parallel", "J_meV": 26.7}, {"pair": "Ti–Ti", "distance_Å": 3.85, "neighbours": 2, "spins": "opposed", "J_meV": -2.2}, {"pair": "Ti–Ti", "distance_Å": 4.0, "neighbours": 4, "spins": "parallel", "J_meV": -5.1}, {"pair": "Ti–Ti", "distance_Å": 5.55, "neighbours": 8, "spins": "opposed", "J_meV": -0.6}, {"pair": "Ti–Ti", "distance_Å": 5.66, "neighbours": 4, "spins": "parallel", "J_meV": -3.8}, {"pair": "Ti–Ti", "distance_Å": 8.49, "neighbours": 4, "spins": "parallel", "J_meV": -1.3}]}, "structure": {"cell": {"a": 4, "c": 3.849}, "sites": [["Ti", "2e", 0, 0.5, 0.5], ["Pd", "1a", 0, 0, 0], ["Pt", "1c", 0.5, 0.5, 0]], "relaxed_in": "r²SCAN", "starting_structure": "a calculated one from the Alexandria database"}, "ground_state": {"method": "r²SCAN", "program": "dft", "energy_above_hull_meV_per_atom": 24, "magnetic_order": "antiferromagnetic"}, "notes_on_the_results": {"notes": ["In this calculation it is a metal.", "All of one atom's couplings add up to: Ti +79.2 meV. In such a sum each counts as positive where it favours this order. The model fades them out between 12 and 24 Å, and each sum is of the faded ones, though the chief couplings are given whole. In the model, parallel spins lie 9.3 meV per spin above this order, with the structure held.", "In the model this order is stable against every small turn, so no spiral, canting or other order lies lower.", "Moments this small change their size as they turn, which the model leaves out, so the temperatures may be wrong by a factor of two or more. Couplings that oppose this order cancel 41% of those that favour it. The Monte Carlo's figure is sensitive to errors in that share.", "The magnons are from linear spin-wave theory without anisotropy. The higher magnons would be broadened by the electrons' spin flips. The model holds these small moments at a fixed size, so its magnons may be far off.", "The response is on a k-mesh of 1,183 points, with a smearing of 0.1 eV.", "A metal's distant couplings converge slowly. In our test on 142 metals of up to 16 atoms, by the force theorem, a k-mesh 1.5 times as fine, with the couplings faded out by 36 Å, changed the mean-field temperature by a median 1%. It changed those stiffnesses and magnon speeds that we would give as values by a median 3%, and one in ten by over 14%, and it reversed the order's stability against small turns in 9 of the metals."]}, "run_times": {"this_property": ["r²SCAN single point (8 atoms, 128 k-points, spin-polarised, light settings): 9 s on 4 vCPUs (AMD EPYC).", "r²SCAN single point with exchange couplings (8 atoms, 1,183 k-points, spin-polarised): 11 min on 8 vCPUs (Intel Xeon).", "UppASD, classical Heisenberg Monte Carlo temperature scan with the model's ground state and spin waves (4 spins and 3,776 couplings per cell, supercells of some thousands of spins): 5.7 min on 4 vCPUs (Intel Xeon).", "Together these used 1.9 vCPU-hours."]}}